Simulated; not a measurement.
{"formula": "Tl2PuSnS4", "space_group": "P2/m", "property": "relaxed structure and formation energy", "method": {"name": "r²SCAN+rVV10", "program": "dft", "known_error": "On compounds of Pa to Cm in our tests, with or without rVV10, it missed over 50 measured formation enthalpies by 0.07 to 0.08 eV per atom and 147 volumes by 2.2% on average."}, "notes": ["A learned potential took the relaxation's first steps, and DFT finished it. No distortion of lower symmetry was looked for, except any that an order of spins or orbitals brings, so the crystal may be unstable against one.", "The values with spin–orbit coupling rest on a further run, with no atom moved and the spins started along c. All the others leave it out. With Pa to Cm we haven't tested the coupling's effect on the formation energy against measurement, and it can differ much between functionals and between programs.", "The hull is built from a list of measured and predicted phases of these elements, in the same method. Most of those were relaxed by a learned potential and then loosely by DFT, which in a few left the potential's cell as it was.", "In our tests the cohesive energies of Th to Cm missed by up to 1 eV per atom.", "Without spin–orbit coupling, which lowers free atoms of Tl, Pb, Bi and Po, the cohesive energy is too high.", "The density takes Pu's mass number as 244.", "A label such as Tl1 counts that element's sites, in the structure's order.", "Our list of phases has no other structure of this formula, so none was compared.", "A partly filled 5f shell has several states in r²SCAN, and a calculation can end in one that is up to 0.1 eV per atom above the lowest, with another gap and another ranking of the magnetic orders.", "The moments on plutonium are the spins alone, without the orbital moment, which opposes the spin and is usually as large or larger. The real moments on plutonium, and their order, may be quite different, or they may vanish. With five 5f electrons plutonium's real moment is about 1 μB at most, and with six it is zero, so a larger spin here doesn't mean a larger real moment.", "Plutonium has no stable isotope, so this crystal is radioactive.", "r²SCAN+rVV10 can give a metal moments that are too large, or that the real one lacks, and can choose the wrong order."], "caution": "Some of these results are doubtful; see the notes after them.", "structure": {"cell": {"a": 7.138, "b": 4.053, "c": 7.618, "beta": 107.59}, "sites": [["Tl", "1a", 0, 0, 0], ["Tl", "1e", 0.5, 0.5, 0], ["Pu", "1f", 0, 0.5, 0.5], ["Sn", "1g", 0.5, 0, 0.5], ["S", "2m", 0.2264, 0, 0.6998], ["S", "2n", 0.2523, 0.5, 0.2978]], "relaxed_in": "r²SCAN+rVV10", "before_relaxation": {"source": "a calculated one from the Alexandria database", "space_group": "P2/m", "cell": {"a": 7.218, "b": 4.088, "c": 7.69, "beta": 107.62}, "sites": [["Tl", "1a", 0, 0, 0], ["Tl", "1e", 0.5, 0.5, 0], ["Pu", "1f", 0, 0.5, 0.5], ["Sn", "1g", 0.5, 0, 0.5], ["S", "2m", 0.2206, 0, 0.6956], ["S", "2n", 0.249, 0.5, 0.2993]]}}, "values": {"formation_energy_eV_per_atom": -0.976, "energy_above_hull_meV_per_atom": 44, "cohesive_energy_eV_per_atom": 4.0, "band_gap_eV": 0.0, "states_at_fermi_level_per_eV_per_atom": 0.23, "unenhanced_sommerfeld_coefficient_mJ_per_K2_per_mol_of_atoms": 0.54, "density_g_per_cm3": 7.11, "volume_Å3_per_atom": 26.27, "magnetic_order": "antiferromagnetic", "kind_of_order_is_decided_in_this_method": true, "net_moment_μB_per_formula_unit": 0.0, "formation_energy_with_spin_orbit_eV_per_atom": -0.941, "band_gap_with_spin_orbit_eV": 0.0, "states_at_fermi_level_with_spin_orbit_per_eV_per_atom": 0.28, "dimensions_of_bonding": 3, "is_polar": false, "nearest_neighbours_Å": {"Pu–S": 2.7, "Sn–S": 2.82, "Tl–S": 3.17}, "neighbours": {"Tl1": "6 S at 3.17 Å [TlS₆ octahedron, angles 78 to 102°]", "Tl2": "6 S (4 at 3.23 and 2 at 3.27 Å) [TlS₆ octahedron, angles 78 to 102°]", "Pu": "6 S (2 at 2.70 and 4 at 2.75 Å) [PuS₆ octahedron, angles 85 to 95°]", "Sn": "6 S at 2.82 Å [SnS₆ octahedron, angles 83 to 97°]", "S1": "2 Pu at 2.75 Å, 1 Sn at 2.82 Å and 3 Tl (1 at 3.17 and 2 at 3.23 Å)", "S2": "1 Pu at 2.70 Å, 2 Sn at 2.82 Å and 3 Tl (2 at 3.17 and 1 at 3.27 Å)"}, "lowest_mixture_of_other_formulas": [{"formula": "Tl4SnS4", "space_group": "P2_1/c", "share_of_atoms": 0.562, "formation_energy_eV_per_atom": -0.499, "structure_is_from": "the Materials Project"}, {"formula": "Pu2S3", "space_group": "Pnma", "share_of_atoms": 0.312, "formation_energy_eV_per_atom": -2.157, "structure_is_by_analogy": true}, {"formula": "SnS", "space_group": "Pnma", "share_of_atoms": 0.125, "formation_energy_eV_per_atom": -0.522, "structure_is_from": "the Materials Project"}], "energy_above_that_mixture_meV_per_atom": 44}, "notes_on_the_results": {"notes": ["The states at the Fermi level are averaged over about 0.1 eV. Its bands overlap so little that this average may be what gives it most of them, so they and the Sommerfeld coefficient are only rough.", "Through its 6 S, Tl1 shares edges with 6 Tl, 4 Pu and 2 Sn, and corners with 6 Sn. Through its 6 S, Tl2 shares edges with 6 Tl, 2 Pu and 4 Sn, and corners with 6 Pu. Through its 6 S, Pu shares edges with 6 Tl, 2 Pu and 4 Sn, and corners with 6 Tl. Through its 6 S, Sn shares edges with 6 Tl, 4 Pu and 2 Sn, and corners with 6 Tl.", "The formation energy is relative to hcp Tl, distorted δ-Pu (not its usual form, antiferromagnetic in r²SCAN+rVV10, unlike the real metal), grey Sn and orthorhombic S₈.", "Against the structure on which the magnetic orders were first compared, the lowest one's relaxation strains the crystal by up to 1.7% and shifts atoms by up to 0.06 Å.", "It has no gap, as the valence and conduction bands overlap, by at least 0.04 eV. r²SCAN puts the filled 5f levels of plutonium too high and the empty ones too low, which can close a gap.", "With spin–orbit coupling it has no gap, as the valence and conduction bands overlap by at least 0.04 eV. Without it there is none, as they overlap by at least 0.04 eV. The two overlaps come from different k-points, so a change in them needn't all be the coupling's."]}, "run_times": {"relaxation_and_ground_state": ["The learned potential PET-OMat, first guess at the structure, which DFT may not use (8 atoms): 6 s on 4 vCPUs (AMD EPYC).", "r²SCAN+rVV10 single point (8 atoms, 48 k-points, spin-polarised): 97 s on 4 vCPUs (Intel Xeon).", "r²SCAN+rVV10 single point, 18 runs (spin-polarised, light settings): from 22 s (8 atoms, 160 k-points) to 4.3 min (32 atoms, 45 k-points) on 16 vCPUs, summing to 18 min.", "r²SCAN+rVV10 relaxation, 7 runs (spin-polarised): from 3.5 min (16 atoms, 320 k-points, 2 steps) to 27 min (32 atoms, 160 k-points, 4 steps) on 16 vCPUs (Intel Xeon), summing to 69 min.", "r²SCAN+rVV10 single point with band energies, 2 runs (16 atoms, 320 k-points, spin-polarised): 1.7 min (bands at 23 k-points) and 2.8 min (bands at 150 k-points) on 16 vCPUs (Intel Xeon).", "r²SCAN+rVV10 single point with density of states (16 atoms, 48 k-points, 384-point k-mesh for the density of states, spin-polarised): 86 s on 16 vCPUs (Intel Xeon).", "r²SCAN+rVV10+SOC single point with density of states (16 atoms, 48 k-points, 384-point k-mesh for the density of states): 16 min on 16 vCPUs (Intel Xeon).", "r²SCAN+rVV10+SOC single point with band energies (16 atoms, 48 k-points, bands at 10 k-points): 7.2 min on 16 vCPUs (Intel Xeon).", "Together these used 31 vCPU-hours."]}}